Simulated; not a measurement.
{"formula": "La2ThS5", "space_group": "Pnma", "property": "refractive index and optical absorption", "method": {"name": "r²SCAN by independent particles, moved to HSE06's gap, without excitons, local fields, phonons or spin–orbit coupling", "program": "dft", "known_error": "In our tests on 54 crystals with direct gaps over 1.2 eV, it missed the refractive index measured below the gap by 3% on average, while Abbe numbers were about a quarter too high, and absorption near the edge was often only half the measured."}, "notes": ["r²SCAN misplaces the f levels of La, so the transitions from or to them are unreliable.", "The onsets share the error of HSE06's gap. In our tests on 150 semiconductors to which it gave 1 to 4 eV, HSE06 missed the measured gap by 0.3 eV on average, and was up to about 1 eV too narrow in ionic ones.", "The remaining notes are on the crystal's structure and ground state.", "The gap in r²SCAN is typically 20 to 30% too narrow, by our tests."], "structure": {"cell": {"a": 12.184, "b": 8.385, "c": 7.647}, "sites": [["La", "8d", 0.1767, 0.001, 0.0227], ["Th", "4c", 0.0087, 0.25, 0.5721], ["S", "4c", 0.0022, 0.25, 0.9549], ["S", "4c", 0.1878, 0.25, 0.3324], ["S", "4c", 0.2847, 0.25, 0.8045], ["S", "8d", 0.0974, 0.5403, 0.6625]], "relaxed_in": "r²SCAN", "starting_structure": "a calculated one from the Materials Project"}, "values": {"refractive_index_at_long_wavelengths": 2.63, "electronic_permittivity": 6.92, "refractive_index_at_589_nm": 2.81, "refractive_index_at_589_nm_by_polarisation": {"along a": 2.82, "along b": 2.83, "along c": 2.79}, "birefringence_at_long_wavelengths": 0.03, "birefringence_at_589_nm": 0.032, "abbe_number": null, "onset_of_direct_absorption_at_1_per_μm_eV": 2.94, "onset_above_band_gap_eV": 0.67, "onset_of_direct_absorption_at_10_per_μm_eV": 3.55, "direct_absorption_at_589_nm_per_μm": 0, "efficiency_of_an_ideal_solar_cell_0.5_μm_thick_by_direct_absorption_percent": 6.8}, "ground_state": {"method": "r²SCAN", "program": "dft", "energy_above_hull_meV_per_atom": 0, "magnetic_order": "none"}, "notes_on_the_results": {"notes": ["Every transition is moved up by 0.47 eV, which makes the least direct gap 2.26 eV, as in HSE06. That is also its band gap.", "The transition across r²SCAN's least direct gap, at Γ, is weak: its Kane energy 2|p|²/m is 0.02 eV, as a mean over polarisations (0.00 along a, 0.00 along b and 0.07 along c). The first transition at that point whose mean Kane energy is 1 eV or more lies 1.64 eV higher.", "Direct absorption that is under 1 per μm, but can still matter in a thick piece, begins at the least direct gap of 2.26 eV.", "Some polarisation reaches 1 per μm at 2.59 eV, and each has done so by 3.01 eV. But they don't all reach it at once until 3.25 eV. By axis, it is first reached at 2.90 eV along a, 2.59 eV along b and 3.01 eV along c.", "Up to 9 eV, the mean ε₂, smoothed, has a peak of 9.6 at 5.1 eV.", "The mean index rises by 0.1719 from 656 to 486 nm, for an Abbe number of 10.6, which doesn't count, since the crystal absorbs at or near those wavelengths.", "Sunlight (AM1.5G) offers 9.5 mA/cm² above the band gap of 2.26 eV, of which a film 500 nm thick on a mirror, with no reflection at its front, absorbs 3.8. With only the radiative loss of a perfect absorber with that gap, a film's efficiency would be 6.8%."]}, "run_times": {"this_property": ["HSE06 single point with band energies (32 atoms, 18 k-points, bands at 6 k-points): 61 s on 32 vCPUs (AMD EPYC).", "r²SCAN single point with independent-particle optics (32 atoms, 24 k-points, 287 empty bands): 19 min on 16 vCPUs (AMD EPYC).", "r²SCAN single point with independent-particle optics (32 atoms, 24 k-points, 1 k-point for the optics, 199 empty bands): 93 s on 4 vCPUs (AMD EPYC).", "Together these used 5.8 vCPU-hours."]}}